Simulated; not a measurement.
{"material": "amorphous Zn₆₈Sn₂₅Al₇ oxide", "nominal_atomic_percent": {"Al": 3.06, "O": 56.24, "Sn": 10.94, "Zn": 29.76}, "how_its_cells_were_made": "The learned potential PET-MAD-S 1.6 cooled 6 melts of about 100 atoms (starting temperature 3100 to 3600 K) at 67 to 230 K/ps, with its pressure corrected to DFT's, to 45% of their starting temperature, and then to 300 K in a few ps. VASP, in r²SCAN+rVV10 without spin, then relaxed each glass's atoms and volume at 0 K. Springs kept the hot anions from pairing. So fast a quench leaves more disorder than a real glass has, and the composition may really crystallise or unmix.", "cell": "Number 1 of 6. One cell's values scatter about the glass's.", "atoms_in_the_cell": {"Al": 4, "O": 58, "Sn": 11, "Zn": 30}, "structure": {"method": "A learned potential's quench, last relaxed in r²SCAN+rVV10 by our DFT code.", "cubic_cell_side_angstrom": 10.702, "positions_angstrom": {"Al": [[2.54, 10.2, 4.57], [10.21, 3.88, 1.67], [1.15, 4.46, 6.87], [6.34, 6.35, 4.3]], "O": [[6.01, 8.1, 4.2], [9.92, 1.75, 5.06], [10.15, 5.1, 2.88], [7.55, 3.03, 6.83], [2.0, 1.29, 5.05], [6.47, 3.4, 10.34], [1.81, 6.6, 5.61], [10.6, 6.41, 10.61], [0.92, 9.79, 5.49], [4.69, 2.41, 6.62], [2.03, 0.54, 7.99], [9.72, 0.13, 7.68], [3.81, 0.28, 3.43], [2.32, 5.9, 2.35], [1.15, 10.44, 2.72], [6.8, 8.47, 7.77], [0.65, 5.27, 8.36], [4.41, 8.56, 1.13], [10.46, 4.87, 5.7], [6.32, 10.42, 2.82], [3.73, 10.22, 5.96], [7.22, 6.08, 5.78], [3.27, 6.13, 9.99], [1.33, 8.72, 0.39], [1.92, 4.05, 4.2], [9.96, 7.5, 7.04], [8.99, 2.94, 9.13], [0.65, 3.93, 0.3], [4.68, 5.61, 4.47], [0.48, 2.8, 7.2], [7.31, 5.84, 2.94], [6.49, 10.57, 6.02], [4.73, 2.93, 3.87], [4.39, 7.58, 6.92], [6.55, 6.23, 0.05], [8.85, 10.51, 3.25], [9.18, 8.51, 9.37], [8.61, 8.15, 1.43], [8.77, 9.0, 5.43], [1.52, 8.4, 8.31], [2.88, 2.76, 1.63], [8.46, 5.5, 8.45], [3.35, 2.93, 9.49], [5.5, 1.24, 0.8], [5.51, 4.93, 7.93], [8.82, 4.42, 0.72], [5.37, 0.51, 8.47], [8.85, 0.67, 0.48], [7.32, 2.75, 2.36], [6.81, 9.55, 10.5], [4.86, 4.71, 1.47], [10.41, 2.33, 2.4], [3.94, 9.16, 9.06], [0.1, 7.64, 3.34], [3.15, 0.29, 0.13], [2.94, 8.55, 3.85], [0.66, 0.82, 10.33], [2.88, 4.54, 6.96]], "Sn": [[7.26, 9.7, 4.4], [4.98, 10.16, 10.56], [9.95, 4.66, 9.65], [3.53, 4.26, 2.95], [0.91, 5.84, 4.01], [7.18, 3.98, 8.55], [6.91, 4.67, 1.35], [5.05, 9.56, 7.26], [0.62, 0.89, 6.54], [8.72, 9.05, 7.47], [1.91, 9.99, 9.59]], "Zn": [[4.53, 2.88, 0.31], [9.62, 1.09, 9.4], [9.08, 6.72, 2.57], [9.4, 3.13, 6.33], [0.08, 7.19, 8.8], [4.54, 4.26, 6.01], [0.85, 2.43, 4.0], [10.56, 0.54, 1.47], [3.21, 7.39, 8.51], [3.66, 1.64, 8.07], [8.75, 1.8, 3.41], [3.98, 1.54, 5.07], [1.01, 8.12, 6.39], [9.0, 5.95, 6.42], [4.72, 6.75, 0.5], [3.63, 4.67, 8.71], [1.8, 8.51, 2.26], [6.39, 1.53, 6.95], [10.19, 8.32, 0.43], [3.61, 7.2, 5.13], [7.8, 9.96, 1.46], [2.7, 0.83, 1.98], [7.38, 1.84, 0.51], [4.69, 9.14, 2.95], [7.57, 7.77, 10.31], [10.31, 9.45, 4.03], [1.71, 5.87, 0.47], [1.81, 2.42, 10.53], [5.59, 1.57, 2.78], [6.14, 6.66, 7.29]]}}, "density": {"method": "The volume that VASP's r²SCAN+rVV10 gave after the learned potential's quench.", "known_error": "It was 4% from the measured density (root mean square) in 45 oxide glasses and dense films.", "g_per_cm3": 5.83}, "thermal_conductivity": {"method": "Calculated by the harmonic theory of Allen and Feldman, in r²SCAN+rVV10 without spin, by our plane-wave PAW DFT code. That relaxed the cell's atoms again at its volume, to 0.003 eV/Å, and found its force constants by perturbation theory, at 500 eV and Γ. They were interpolated to 4×4×4 wavevectors, with the long-ranged forces of the Born charges. A mode's diffusivity sums its couplings to the others by the heat flux, and we gave that sum's delta function a Gaussian's standard deviation of 1 meV, which is four spacings of the lower half of the modes. The modes have Bose–Einstein statistics, and the structure is frozen at every temperature. Anharmonicity, the long free paths of sound waves, any electrons' heat and a film's interfaces are left out.", "known_error": "It usually reads low, and it failed its check on films. For about 55 bulk oxide glasses at room temperature, it gave a median 0.8 of the measured value, and 0.65 to 1.1 for eight in ten. About a quarter of those were measured as diffusivities, which we multiplied by our own heat capacities. For 19 oxide and nitride films the median was 0.8 too, but that range was 0.5 to 1.6, and it predicted the changes between one laboratory's films no better than assuming none. In–Zn and In–Ga–Zn oxides read 0.45 to 0.75, and no oxide of Hf or Zr could be checked. Other temperatures are nearly unchecked, and the cold values can be much lower still, as Si₃N₄'s was at 100 K.", "at_300_k_w_per_m_k": 0.816, "along_x_y_and_z_at_300_k_w_per_m_k": [0.877, 0.78, 0.792], "by_temperature_w_per_m_k": {"100 K": 0.464, "150 K": 0.608, "200 K": 0.705, "250 K": 0.771, "300 K": 0.816, "400 K": 0.871, "500 K": 0.9, "600 K": 0.917}}, "dielectric_response": {"method": "Perturbation theory in r²SCAN+rVV10 by our DFT code, on a shifted 2×2×2 mesh, with the ions' part from the harmonic modes at Γ. One soft mode can dominate that part in a cell.", "known_error": "These weren't themselves checked against measurements. In 356 oxide cells both constants were a median 2% above those of a method in VASP, whose static constant erred by about 25% against measured oxides. That one was 1.6 to 1.8 times too high for five of nine films with much La or Zr, and only 0.4 to 0.6 of the four highest measured constants, those of Nb₂O₅, SrTa₂O₆, LaLuO₃ and a bismuth borate.", "electronic_dielectric_constant": 4.15, "static_dielectric_constant": 13.9, "mean_born_charges_e": {"Al": 2.87, "O": -2.05, "Sn": 3.95, "Zn": 2.14}}, "notes_on_the_results": {"remarks": ["1 of the 6 melts showed Bragg peaks at first, and ended amorphous only when cooled again, faster."]}, "run_times": ["r²SCAN+rVV10 relaxation, perturbation theory with a field and Allen–Feldman sums in our DFT code (103 atoms): 630 s on 16 vCPUs (AMD EPYC)."]}